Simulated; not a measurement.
{"material": "Ti₅Si₃ on diamond(111)", "family": "contacts to diamond", "design": {"semiconductor": "diamond", "face": "(111)", "contact": "Ti5Si3", "termination": null}, "name": "Ti₅Si₃ on diamond(111)", "semiconductor": "diamond", "semiconductor_face": "(111)", "contact": "Ti5Si3", "contact_structure": "Mn₅Si₃ type", "contact_space_group": "P6_3/mcm", "spin": "none, so any magnetic order is left out", "terminating_element": null, "segregated_element": null, "method": "Periodic cells of alternating semiconductor and contact, each with two interfaces and its own orientation of the contact, which takes the strain. The learned potential PET-MAD chose each cell's endings and arrangement. Our DFT code then relaxed all but the semiconductor's middle in r²SCAN (PAW, 480 eV). A barrier joins r²SCAN's Fermi level to the bulk's HSE06 band edges through the electrostatic potential in that middle, with spin–orbit coupling in the valence edge. It and the interface energy are means of the cell's two interfaces. The interface energy is against the bulk semiconductor and the strained contact, whose strain energy is the learned potential's, at the chemical potentials given, which are in the middle of any range that is left free, and against the pure element for any added atoms. That with no reservoir has each cell at the potentials that favour it least, of those that the two crystals allow. A relaxation has settled once its forces are under 0.12 eV/Å and the next step promises under 0.03 eV, or once they are under 0.35 eV/Å and two steps have gained under 0.03 eV.", "check_against_measurements": {"summary": "This method failed its comparison with measurements on such contacts. Against published hole barriers of 38 contacts on bare or terminated diamond, it was 0.62 eV off (root mean square), and 0.31 eV too high on average. The difference between two contacts or terminations was 0.66 eV off, which ties with the 0.67 eV of predicting none. Compounds and interface energies are unchecked. That comparison came before terminated faces were made to keep their order, and a rerun of most of those cases was no better. The calculated gap is 5.30 eV, against a measured 5.47 (as quoted by Baumann and Nemanich, Journal of Applied Physics 83, 2072, 1998). So these values are this method's, and aren't known to be a real contact's.", "properties": {}}, "notes": ["with one cell, the barrier is that of the arrangement found, and another search could give a different one", "every interface is clean and at 0 K; the search lets the outer 3 to 4 Å of each crystal mix, which for a reactive metal can take up most or all of the contact, as that may be only 11 Å thick", "the search is short and can miss the lowest arrangement, and the barriers have no image lowering or band bending", "the k-mesh is shifted to leave out the zone's centre, so states at a band's very edge aren't sampled; a negative barrier means that the Fermi level lies in the band, and its size is rough", "VASP supplied the band edges' small steps from the k-mesh to the true extrema, and the spin–orbit shift"], "electron_barrier_eV": 4.14, "hole_barrier_eV": 1.16, "hse06_band_gap_eV": 5.3, "interface_energy_J_per_m2": 3.23, "interface_energy_with_no_reservoir_J_per_m2": 3.27, "values_are": "means over the cells", "cells_without_a_result": 0, "barrier_standard_error_eV": 0.14, "barrier_standard_error_is": "from the 0.14 eV by which such a contact's cells usually scatter", "chemical_potentials_against_the_elements_eV": {"C": 0.0, "Ti": -0.65, "Si": -1.08}, "cells": [{"contact_face": "(0001)", "contact_strains_percent": [1.5, 1.5], "area_angstrom2": 49.4, "formula": "C181Si17Ti28", "electron_barrier_eV": 4.14, "hole_barrier_eV": 1.16, "interface_energy_J_per_m2": 3.23, "rough_electron_barriers_at_the_semiconductors_upper_and_lower_faces_from_the_field_in_its_middle_eV": [4.26, 4.01], "k_mesh": [4, 4, 1], "largest_force_eV_per_angstrom": 0.176, "relaxation_settled": true, "thickest_mixed_layer_angstrom": 0.0, "contact_atoms": 45, "contact_atoms_over_3.6_angstrom_from_the_semiconductors": 29, "structure_from_the_learned_potential": {"lattice_angstrom": [[7.553, 0.0, 0.0], [-3.777, 6.541, 0.0], [-3.822, 1.83, 35.013]], "species": ["Ti", "Si", "Ti", "Ti", "Si", "Si", "Ti", "Si", "Si", "Ti", "Ti", "Ti", "Ti", "C", "C", "C", "C", "C", "C", "C", "C", "C", "C", "C", "C", "C", "C", "C", "C", "C", "C", "C", "C", "C", "C", "C", "C", "C", "C", "C", "C", "C", "C", "C", "C", "C", "C", "C", "C", "C", "C", "C", "C", "C", "C", "C", "C", "C", "C", "C", "C", "C", "C", "C", "C", "C", "C", "C", "C", "C", "C", "C", "C", "C", "C", "C", "C", "C", "C", "C", "C", "C", "C", "C", "C", "C", "C", "C", "C", "C", "C", "C", "C", "C", "C", "C", "C", "C", "C", "C", "C", "C", "C", "C", "C", "C", "C", "C", "C", "C", "C", "C", "C", "C", "C", "C", "C", "C", "C", "C", "C", "C", "C", "C", "C", "C", "C", "C", "C", "C", "C", "C", "C", "C", "C", "C", "C", "C", "C", "C", "C", "C", "C", "C", "C", "C", "C", "C", "C", "C", "C", "C", "C", "C", "C", "C", "C", "C", "C", "C", "C", "C", "C", "C", "C", "C", "C", "C", "C", "C", "C", "C", "C", "C", "C", "C", "C", "C", "C", "C", "C", "C", "C", "C", "C", "C", "C", "C", "C", "C", "C", "C", "C", "C", "Ti", "Si", "Si", "Ti", "Ti", "Si", "Ti", "Ti", "Ti", "Si", "Ti", "Si", "Si", "Ti", "Ti", "Ti", "Si", "Si", "Ti", "Si", "Ti", "Ti", "Ti", "Ti", "Si", "Si", "Si", "Ti", "Ti", "Ti", "Ti", "Ti"], "cartesian_positions_angstrom": [[0.755, 5.915, -14.64], [0.457, 3.296, -14.643], [-1.921, 4.299, -14.611], [1.816, 1.023, -14.587], [4.341, 1.938, -14.471], [3.569, 5.961, -14.356], [6.551, 1.632, -12.963], [-0.336, 4.39, -12.57], [1.564, 2.434, -12.448], [4.148, 3.39, -12.319], [2.072, 5.25, -12.29], [3.732, 0.676, -12.264], [-2.527, 6.006, -12.228], [6.286, 2.184, -10.606], [-0.009, 4.354, -10.564], [1.26, 6.532, -10.556], [3.736, 6.538, -10.554], [-2.532, 4.396, -10.529], [1.262, 2.197, -10.532], [3.777, 2.17, -10.522], [2.527, 0.006, -10.518], [2.568, 4.329, -10.475], [5.047, 2.909, -10.074], [-0.015, 2.906, -10.074], [6.284, 0.738, -10.073], [1.26, 5.076, -10.064], [1.249, 0.728, -10.066], [3.782, 0.721, -10.038], [-1.259, 5.095, -10.036], [2.53, 2.894, -9.998], [3.776, 5.102, -9.998], [5.031, 2.917, -8.48], [-0.004, 2.907, -8.492], [6.286, 0.732, -8.493], [3.781, 0.723, -8.479], [1.257, 5.083, -8.485], [1.248, 0.728, -8.481], [-1.259, 5.083, -8.475], [2.514, 2.896, -8.461], [3.777, 5.094, -8.447], [-0.011, 1.455, -7.977], [5.036, 1.457, -7.974], [3.772, 3.632, -7.955], [-0.003, 5.81, -7.973], [1.257, 3.634, -7.974], [-1.258, 3.633, -7.973], [2.518, 1.444, -7.968], [2.51, 5.816, -7.972], [-2.517, 5.818, -7.963], [-0.002, 1.457, -6.429], [5.038, 1.454, -6.424], [1.255, 3.636, -6.427], [3.781, 3.638, -6.417], [0.007, 5.818, -6.424], [-1.256, 3.632, -6.425], [2.513, 5.819, -6.426], [-2.513, 5.821, -6.423], [2.516, 1.446, -6.424], [6.295, 2.182, -5.91], [7.552, 0.003, -5.922], [-2.512, 4.364, -5.915], [1.258, 2.181, -5.914], [-0.001, 4.363, -5.917], [2.516, 4.362, -5.913], [5.037, 0.003, -5.903], [-1.255, 6.539, -5.899], [3.777, 2.18, -5.908], [-0.002, 4.36, -4.372], [2.513, 4.361, -4.369], [-0.005, -0.003, -4.381], [6.29, 2.18, -4.367], [-2.52, 4.358, -4.371], [1.258, 2.18, -4.373], [3.772, 2.177, -4.362], [2.518, -0.001, -4.357], [5.033, -0.002, -4.361], [5.033, 2.906, -3.853], [3.775, 5.088, -3.855], [6.296, 0.725, -3.853], [-0.001, 2.904, -3.854], [-1.263, 5.083, -3.852], [1.249, 0.726, -3.855], [2.512, 2.907, -3.853], [1.255, 5.084, -3.851], [3.778, 0.725, -3.848], [5.036, 2.907, -2.313], [3.777, 5.088, -2.313], [6.294, 0.727, -2.313], [0.0, 2.907, -2.313], [-1.259, 5.088, -2.313], [1.259, 0.727, -2.313], [2.518, 2.907, -2.313], [1.259, 5.088, -2.313], [3.777, 0.727, -2.313], [-1.259, 3.634, -1.799], [-2.518, 5.814, -1.799], [0.0, 1.454, -1.799], [1.259, 3.634, -1.799], [0.0, 5.814, -1.799], [2.518, 1.454, -1.799], [3.777, 3.634, -1.799], [2.518, 5.814, -1.799], [5.036, 1.454, -1.799], [-1.259, 3.634, -0.257], [-2.518, 5.814, -0.257], [0.0, 1.454, -0.257], [1.259, 3.634, -0.257], [0.0, 5.814, -0.257], [2.518, 1.454, -0.257], [3.777, 3.634, -0.257], [2.518, 5.814, -0.257], [5.036, 1.454, -0.257], [0.0, 4.361, 0.257], [-1.259, 6.541, 0.257], [1.259, 2.18, 0.257], [2.518, 4.361, 0.257], [1.259, 6.541, 0.257], [3.777, 2.18, 0.257], [5.036, 4.361, 0.257], [0.0, 0.0, 0.257], [-1.259, 2.18, 0.257], [0.0, 4.361, 1.799], [-1.259, 6.541, 1.799], [1.259, 2.18, 1.799], [2.518, 4.361, 1.799], [1.259, 6.541, 1.799], [3.777, 2.18, 1.799], [5.036, 4.361, 1.799], [0.0, 0.0, 1.799], [-1.259, 2.18, 1.799], [1.259, 5.088, 2.313], [3.777, 0.727, 2.313], [2.518, 2.907, 2.313], [3.777, 5.088, 2.313], [6.294, 0.727, 2.313], [5.036, 2.907, 2.313], [-1.259, 5.088, 2.313], [1.259, 0.727, 2.313], [0.0, 2.907, 2.313], [1.258, 5.088, 3.854], [3.775, 0.727, 3.859], [2.516, 2.909, 3.848], [3.775, 5.09, 3.852], [6.296, 0.729, 3.856], [5.037, 2.91, 3.855], [-1.256, 5.087, 3.853], [1.257, 0.73, 3.85], [0.0, 2.91, 3.851], [-2.516, 5.82, 4.358], [3.772, 3.633, 4.357], [2.512, 1.456, 4.365], [-1.256, 3.635, 4.363], [0.001, 5.815, 4.366], [2.516, 5.814, 4.366], [1.262, 3.632, 4.362], [0.001, 1.46, 4.366], [5.036, 1.454, 4.361], [3.769, 3.636, 5.897], [-2.514, 5.812, 5.902], [-1.256, 3.634, 5.901], [2.518, 1.457, 5.917], [0.003, 5.822, 5.914], [2.523, 5.82, 5.918], [-0.004, 1.462, 5.916], [1.265, 3.632, 5.908], [5.042, 1.452, 5.912], [5.028, 4.356, 6.392], [0.008, 4.358, 6.406], [0.002, 0.008, 6.41], [-1.259, 2.189, 6.42], [1.254, 2.185, 6.42], [3.779, 2.178, 6.415], [5.044, 0.004, 6.43], [2.518, 4.36, 6.422], [-1.252, 6.542, 6.427], [5.023, 4.351, 7.908], [0.01, 4.363, 7.953], [0.01, 0.019, 7.967], [3.77, 2.189, 7.982], [2.514, -0.0, 7.994], [6.284, 2.188, 8.01], [5.047, 0.016, 8.027], [2.514, 4.351, 8.023], [1.264, 2.184, 8.027], [5.016, 2.921, 8.428], [-1.275, 5.057, 8.446], [1.268, 0.719, 8.45], [3.794, 5.104, 8.46], [1.252, 5.087, 8.466], [2.52, 2.897, 8.486], [-0.002, 2.919, 8.513], [3.777, 0.732, 8.507], [6.318, 0.749, 8.529], [-1.366, 4.821, 9.886], [1.732, 6.159, 10.343], [4.235, 5.082, 10.385], [3.48, 1.147, 10.426], [0.778, 1.353, 10.415], [5.718, 2.729, 10.427], [0.436, 3.912, 10.478], [2.725, 3.344, 11.417], [-1.089, 5.566, 11.64], [3.67, 6.104, 12.804], [1.252, 5.146, 12.841], [4.623, 1.183, 12.881], [4.987, 3.76, 12.899], [1.91, 1.232, 12.885], [-0.133, 2.832, 12.912], [2.708, 3.389, 14.122], [-1.041, 5.581, 14.177], [0.423, 3.781, 15.436], [4.193, 5.194, 15.39], [0.835, 1.217, 15.41], [3.539, 1.221, 15.437], [1.771, 6.122, 15.407], [5.548, 2.864, 15.448], [-1.074, 5.578, 16.717], [2.725, 3.407, 16.691], [5.006, 3.821, 18.002], [1.895, 1.209, 17.947], [1.22, 5.197, 17.962], [-0.108, 2.883, 17.984], [3.634, 6.14, 17.924], [4.579, 1.233, 18.019], [2.713, 3.355, 19.254], [-1.022, 5.613, 19.439]]}, "structure_relaxed_in_r2scan": {"lattice_angstrom": [[7.553, 0.0, 0.0], [-3.777, 6.541, 0.0], [-3.846, 1.759, 35.003]], "species": ["Ti", "Si", "Ti", "Ti", "Si", "Si", "Ti", "Si", "Si", "Ti", "Ti", "Ti", "Ti", "C", "C", "C", "C", "C", "C", "C", "C", "C", "C", "C", "C", "C", "C", "C", "C", "C", "C", "C", "C", "C", "C", "C", "C", "C", "C", "C", "C", "C", "C", "C", "C", "C", "C", "C", "C", "C", "C", "C", "C", "C", "C", "C", "C", "C", "C", "C", "C", "C", "C", "C", "C", "C", "C", "C", "C", "C", "C", "C", "C", "C", "C", "C", "C", "C", "C", "C", "C", "C", "C", "C", "C", "C", "C", "C", "C", "C", "C", "C", "C", "C", "C", "C", "C", "C", "C", "C", "C", "C", "C", "C", "C", "C", "C", "C", "C", "C", "C", "C", "C", "C", "C", "C", "C", "C", "C", "C", "C", "C", "C", "C", "C", "C", "C", "C", "C", "C", "C", "C", "C", "C", "C", "C", "C", "C", "C", "C", "C", "C", "C", "C", "C", "C", "C", "C", "C", "C", "C", "C", "C", "C", "C", "C", "C", "C", "C", "C", "C", "C", "C", "C", "C", "C", "C", "C", "C", "C", "C", "C", "C", "C", "C", "C", "C", "C", "C", "C", "C", "C", "C", "C", "C", "C", "C", "C", "C", "C", "C", "C", "C", "C", "Ti", "Si", "Si", "Ti", "Ti", "Si", "Ti", "Ti", "Ti", "Si", "Ti", "Si", "Si", "Ti", "Ti", "Ti", "Si", "Si", "Ti", "Si", "Ti", "Ti", "Ti", "Ti", "Si", "Si", "Si", "Ti", "Ti", "Ti", "Ti", "Ti"], "cartesian_positions_angstrom": [[0.73, 5.843, -14.639], [0.457, 3.229, -14.56], [-1.912, 4.228, -14.658], [1.826, 0.99, -14.563], [4.355, 1.884, -14.487], [3.584, 5.866, -14.311], [6.542, 1.505, -12.879], [-0.432, 4.344, -12.562], [1.599, 2.402, -12.446], [4.176, 3.365, -12.361], [2.018, 5.132, -12.358], [3.725, 0.629, -12.292], [-2.559, 6.036, -12.191], [6.289, 2.179, -10.592], [-0.014, 4.346, -10.545], [1.276, 6.531, -10.56], [3.742, 6.549, -10.53], [-2.537, 4.394, -10.527], [1.268, 2.193, -10.521], [3.771, 2.171, -10.528], [2.521, -0.013, -10.508], [2.557, 4.335, -10.483], [5.044, 2.909, -10.073], [-0.011, 2.899, -10.072], [6.282, 0.738, -10.062], [1.262, 5.076, -10.056], [1.252, 0.738, -10.051], [3.783, 0.714, -10.049], [-1.259, 5.082, -10.029], [2.525, 2.898, -10.004], [3.772, 5.094, -9.993], [5.033, 2.91, -8.488], [-0.004, 2.907, -8.494], [6.289, 0.731, -8.486], [3.779, 0.721, -8.475], [1.258, 5.08, -8.479], [1.253, 0.718, -8.474], [-1.257, 5.083, -8.47], [2.521, 2.901, -8.462], [3.776, 5.096, -8.45], [-0.005, 1.454, -7.978], [5.035, 1.454, -7.975], [3.779, 3.634, -7.962], [0.002, 5.81, -7.971], [1.256, 3.628, -7.969], [-1.261, 3.631, -7.974], [2.515, 1.448, -7.969], [2.513, 5.818, -7.966], [-2.518, 5.812, -7.957], [-0.003, 1.453, -6.428], [5.032, 1.455, -6.424], [1.258, 3.634, -6.423], [3.778, 3.632, -6.421], [-0.0, 5.814, -6.423], [-1.261, 3.631, -6.426], [2.514, 5.815, -6.422], [-2.516, 5.815, -6.416], [2.52, 1.448, -6.422], [6.293, 2.179, -5.912], [7.55, 0.0, -5.913], [-2.518, 4.36, -5.909], [1.257, 2.178, -5.915], [-0.002, 4.36, -5.913], [2.517, 4.361, -5.91], [5.033, -0.0, -5.911], [-1.258, 6.539, -5.906], [3.776, 2.179, -5.909], [-0.0, 4.36, -4.37], [2.519, 4.359, -4.368], [0.001, 0.001, -4.369], [6.293, 2.177, -4.368], [-2.52, 4.359, -4.368], [1.258, 2.179, -4.369], [3.777, 2.18, -4.369], [2.517, -0.001, -4.365], [5.035, 0.002, -4.367], [5.034, 2.907, -3.853], [3.776, 5.087, -3.853], [6.293, 0.724, -3.854], [-0.002, 2.909, -3.856], [-1.259, 5.085, -3.857], [1.26, 0.726, -3.853], [2.519, 2.906, -3.853], [1.258, 5.087, -3.858], [3.775, 0.727, -3.854], [5.036, 2.907, -2.313], [3.777, 5.088, -2.313], [6.294, 0.727, -2.313], [0.0, 2.907, -2.313], [-1.259, 5.088, -2.313], [1.259, 0.727, -2.313], [2.518, 2.907, -2.313], [1.259, 5.088, -2.313], [3.777, 0.727, -2.313], [-1.259, 3.634, -1.799], [-2.518, 5.814, -1.799], [0.0, 1.454, -1.799], [1.259, 3.634, -1.799], [0.0, 5.814, -1.799], [2.518, 1.454, -1.799], [3.777, 3.634, -1.799], [2.518, 5.814, -1.799], [5.036, 1.454, -1.799], [-1.259, 3.634, -0.257], [-2.518, 5.814, -0.257], [0.0, 1.454, -0.257], [1.259, 3.634, -0.257], [0.0, 5.814, -0.257], [2.518, 1.454, -0.257], [3.777, 3.634, -0.257], [2.518, 5.814, -0.257], [5.036, 1.454, -0.257], [0.0, 4.361, 0.257], [-1.259, 6.541, 0.257], [1.259, 2.18, 0.257], [2.518, 4.361, 0.257], [1.259, 6.541, 0.257], [3.777, 2.18, 0.257], [5.036, 4.361, 0.257], [0.0, 0.0, 0.257], [-1.259, 2.18, 0.257], [0.0, 4.361, 1.799], [-1.259, 6.541, 1.799], [1.259, 2.18, 1.799], [2.518, 4.361, 1.799], [1.259, 6.541, 1.799], [3.777, 2.18, 1.799], [5.036, 4.361, 1.799], [0.0, 0.0, 1.799], [-1.259, 2.18, 1.799], [1.259, 5.088, 2.313], [3.777, 0.727, 2.313], [2.518, 2.907, 2.313], [3.777, 5.088, 2.313], [6.294, 0.727, 2.313], [5.036, 2.907, 2.313], [-1.259, 5.088, 2.313], [1.259, 0.727, 2.313], [0.0, 2.907, 2.313], [1.26, 5.083, 3.856], [3.775, 0.722, 3.857], [2.513, 2.902, 3.852], [3.775, 5.084, 3.856], [6.294, 0.721, 3.858], [5.036, 2.903, 3.853], [-1.262, 5.084, 3.857], [1.256, 0.722, 3.852], [0.001, 2.899, 3.854], [-2.52, 5.814, 4.37], [3.772, 3.626, 4.362], [2.514, 1.448, 4.368], [-1.258, 3.627, 4.366], [0.001, 5.811, 4.366], [2.516, 5.809, 4.367], [1.259, 3.63, 4.367], [0.0, 1.448, 4.37], [5.034, 1.451, 4.369], [3.775, 3.626, 5.904], [-2.521, 5.814, 5.911], [-1.259, 3.626, 5.904], [2.515, 1.448, 5.918], [0.004, 5.813, 5.914], [2.518, 5.812, 5.917], [0.002, 1.452, 5.916], [1.262, 3.63, 5.913], [5.037, 1.453, 5.922], [5.029, 4.357, 6.4], [0.001, 4.355, 6.406], [-0.005, 0.0, 6.424], [-1.253, 2.176, 6.428], [1.259, 2.18, 6.425], [3.769, 2.175, 6.423], [5.043, 0.003, 6.428], [2.523, 4.354, 6.423], [-1.256, 6.533, 6.429], [5.026, 4.34, 7.919], [0.007, 4.357, 7.939], [0.004, 0.004, 7.988], [3.773, 2.182, 8.003], [2.512, -0.009, 7.995], [6.289, 2.18, 8.005], [5.036, 0.002, 8.016], [2.519, 4.351, 8.023], [1.269, 2.176, 8.008], [5.023, 2.915, 8.45], [-1.272, 5.046, 8.438], [1.264, 0.713, 8.477], [3.796, 5.092, 8.463], [1.25, 5.073, 8.465], [2.518, 2.9, 8.448], [0.01, 2.917, 8.484], [3.765, 0.723, 8.497], [6.308, 0.734, 8.528], [-1.329, 4.816, 9.898], [1.7, 6.038, 10.37], [4.182, 4.947, 10.394], [3.432, 1.029, 10.453], [0.722, 1.142, 10.504], [5.595, 2.638, 10.491], [0.387, 3.73, 10.394], [2.66, 3.209, 11.449], [-1.125, 5.416, 11.675], [3.633, 5.959, 12.846], [1.202, 5.003, 12.876], [4.581, 1.04, 12.899], [4.938, 3.619, 12.939], [1.874, 1.075, 12.933], [-0.176, 2.682, 12.892], [2.673, 3.244, 14.148], [-1.083, 5.436, 14.199], [0.394, 3.644, 15.45], [4.162, 5.046, 15.411], [0.806, 1.069, 15.452], [3.503, 1.07, 15.45], [1.75, 5.987, 15.427], [5.504, 2.718, 15.464], [-1.106, 5.43, 16.75], [2.708, 3.248, 16.707], [4.987, 3.667, 18.018], [1.865, 1.064, 17.956], [1.184, 5.033, 17.956], [-0.146, 2.723, 17.987], [3.612, 5.974, 17.947], [4.552, 1.082, 18.022], [2.697, 3.208, 19.246], [-1.069, 5.494, 19.414]]}}], "run_times": ["structure search with the learned potential PET-MAD (226 atoms): 1,742 s on 16 vCPUs (AMD EPYC).", "r²SCAN relaxation in our DFT code (226 atoms): 401 s on 16 vCPUs (AMD EPYC).", "r²SCAN single point in our DFT code (226 atoms): 868 s on 16 vCPUs (AMD EPYC)."]}